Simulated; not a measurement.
{"molecule": "CF3CH2OH", "what": "The cross section and rate for the ionisation of 2,2,2-trifluoroethanol by electrons, with its polarisability, in the gas", "formula": "C2H3F3O", "smiles": "OCC(F)(F)F", "about": "Each species is calculated as one molecule in vacuum, in its lowest form found. Molecules are chosen to fill series, and some have never been made.", "series": ["The ions of fluorinated alcohols, in the gas"], "method": {"structure": "The lowest form found of the neutral, a singlet, from starts that the learned potential OrbMol-v2 proposed. It was relaxed in ωB97X-D3(BJ), in PySCF.", "cross_section": "The binary-encounter-Bethe (BEB) model of Kim and Rudd (Phys. Rev. A 50, 3954), a formula with no fitted constant, on the binding and kinetic energies of Hartree–Fock orbitals from PySCF 2.15.1. Those are in def2-TZVP. The level with the largest share (99%) of the orbital that ωB97X-D3(BJ)'s ion lacks is moved to ωB97M-V's vertical ionisation energy, as is any that lies above that, and the others keep Hartree–Fock's energies, which are often too deep. The rates depend strongly on those levels, so they're rougher than the peak. It's the total over all the ions that a collision gives, but leaves out excitation followed by autoionisation. Orbitals of like energies are listed together.", "on_G₀W₀'s_levels": "The same sum, on ωB97X-D3(BJ)'s orbitals in that basis, with their binding energies from PySCF's G₀W₀ (density-fitted, by analytic continuation), and with no level moved. Each estimates a band of the photoelectron spectrum, without spin–orbit coupling, though beyond about 20 eV a real band often breaks up into satellites. Levels that DFT puts deeper than 40 eV only keep DFT's energies, and are marked so. A level's make-up is Löwdin's, in the free atoms' orbitals.", "dipole_and_polarisability": "ωB97M-V without its VV10 term, in PySCF, with all electrons in x2c-TZVPPall and diffuse functions. The polarisability is the electronic part alone, from the dipole in small static fields."}, "checks_against_measurements": ["On 13 measured peak cross sections of main-group molecules (etchants, CO2 and halides of Si, Ga, Ge and Sn), BEB on Hartree–Fock's levels is off by a mean of 1.54 Å² (20.6%), and it misses the limits that were set beforehand (20% in values, 50% in their differences, and 85% of those with the right sign). Its mean signed error is -9.8%, and its largest is 3.71 Å². Its differences between related molecules are 38% off, and 10 of the 11 that are clearly not zero have the right sign. On those 13, BEB on G₀W₀'s levels is off by 22.7%, and misses the limits too. On 7 more (alcohols, oxides of nitrogen and C2H2), which are too few to judge, the two are off by 12.5% and 20.6%, or 16.1% and 19.5% with a rough value for SiMe4.", "The rates, and the cross sections away from the peak, aren't checked.", "On 240 measured photoelectron bands up to 20 eV, of 50 small closed-shell molecules with no metal (matched in order), G₀W₀ is off by a mean of 0.24 eV (1.6%) and at most 1.0 eV, which passes the limit of 3% that was set beforehand. On 58 measured first bands of closed shells, many with heavy atoms, G₀W₀ is off by a mean of 0.15 eV (1.3%) and at most 0.5 eV, which passes the limit of 3% that was set beforehand. Radicals' aren't checked.", "On 16 measured polarisabilities (of hydrides, halides, three metallocenes and OsO4), ωB97M-V is off by a mean of 0.31 Å³ (3.6%), which passes the limit of 6% that was set beforehand, as do its trends. Its mean signed error is -2.2%, and its largest is 0.93 Å³. Its differences between related molecules are 11% off, and 23 of the 23 that are clearly not zero have the right sign."], "vertical_ionisation_energy_eV": {"ωB97M-V": 11.69, "PBE0-D3(BJ)": 11.51, "r²SCAN-D4": 11.26, "B2GP-PLYP-D3(BJ)": 11.86, "CCSD(T)": 11.9}, "Hartree–Fock_orbitals_[binding_eV,kinetic_eV,electrons]": [[13.4, 61.5, 2, "moved to the ionisation energy"], [14.7, 53.2, 2], [16.9, 64.6, 2], [17.2, 52.4, 2], [17.8, 94.4, 2], [18.2, 88.2, 4], [19.0, 71.1, 2], [19.5, 82.9, 2], [19.8, 63.2, 2], [21.9, 58.7, 2], [22.5, 73.6, 4], [25.1, 68.2, 2], [28.6, 57.5, 2], [38.1, 68.9, 2], [44.5, 105.2, 4], [47.1, 91.2, 2], [310.6, 436.2, 4], [560.3, 794.4, 2], [716.8, 1013.3, 6]], "BEB_cross_section_Å²": {"12 eV": 0.0179, "15 eV": 0.214, "20 eV": 0.956, "30 eV": 3.33, "50 eV": 6.2, "70 eV": 7.44, "100 eV": 8.0, "200 eV": 7.31, "500 eV": 4.8, "1000 eV": 3.05}, "its_peak": {"eV": 112, "Å²": 8.03}, "BEB_rate_coefficient_for_Maxwellian_electrons_m³_per_s": {"kT = 2 eV": {"value": 3.4e-17, "with_the_methods'_highest_and_lowest_ionisation_energies": [3.1e-17, 4.2e-17]}, "kT = 3 eV": {"value": 4.2e-16, "with_the_methods'_highest_and_lowest_ionisation_energies": [3.9e-16, 4.7e-16]}, "kT = 5 eV": {"value": 4.1e-15, "with_the_methods'_highest_and_lowest_ionisation_energies": [4e-15, 4.4e-15]}, "kT = 10 eV": {"value": 3.2e-14, "with_the_methods'_highest_and_lowest_ionisation_energies": [3.2e-14, 3.3e-14]}}, "on_G₀W₀'s_levels": {"G₀W₀_levels_[binding_eV,kinetic_eV,electrons,make-up]": [[12.0, 63.9, 2, "73% O 2p"], [13.6, 58.8, 2, "47% O 2p"], [15.3, 76.3, 2, "62% F 2p"], [15.4, 94.2, 2, "96% F 2p"], [15.7, 82.5, 2, "76% F 2p"], [16.0, 86.6, 2, "86% F 2p"], [16.5, 67.0, 2, "51% F 2p, 20% C 2p"], [17.0, 84.7, 2, "96% F 2p"], [17.2, 73.7, 2, "74% F 2p"], [18.1, 49.0, 2, "30% C 2p, 23% O 2p"], [19.9, 55.8, 2, "34% F 2p, 30% C 2p"], [20.5, 73.7, 4, "68% F 2p"], [22.8, 72.1, 2, "47% F 2p"], [25.5, 57.8, 2, "35% C 2s"], [33.0, 69.1, 2, "61% O 2s"], [38.5, 105.5, 4, "82% F 2s"], [41.2, 89.4, 2, "68% F 2s, 20% C 2s"], [284.1, 435.7, 4, "100% C 1s", "DFT's"], [523.7, 793.8, 2, "100% O 1s", "DFT's"], [674.9, 1012.8, 6, "100% F 1s", "DFT's"]], "BEB_cross_section_Å²": {"12 eV": 0.00145, "15 eV": 0.232, "20 eV": 1.41, "30 eV": 4.25, "50 eV": 7.42, "70 eV": 8.71, "100 eV": 9.24, "200 eV": 8.32, "500 eV": 5.4, "1000 eV": 3.42}, "its_peak": {"eV": 106, "Å²": 9.25}, "BEB_rate_coefficient_for_Maxwellian_electrons_m³_per_s": {"kT = 2 eV": 4.1e-17, "kT = 3 eV": 5.4e-16, "kT = 5 eV": 5.4e-15, "kT = 10 eV": 4.1e-14}, "agreement": "Its first level, at 11.97 eV, is 2% above ωB97M-V's vertical ionisation energy. Its peak is 15% above that on Hartree–Fock's levels, and its rate at kT = 3 eV is 30% above theirs."}, "in_ωB97M-V": {"dipole_moment_D": 1.76, "mean_polarisability_Å³": 5.15}, "atoms_in_ωB97X-D3(BJ)_Å": "O 0.000 0.000 0.000; C -1.147 -0.712 -0.381; C -2.401 -0.167 0.284; F -3.473 -0.902 -0.058; F -2.651 1.105 -0.049; F -2.287 -0.214 1.630; H 0.142 -0.123 0.944; H -1.089 -1.779 -0.139; H -1.265 -0.601 -1.460", "run_times": ["ωB97X-D3(BJ) relaxations of a neutral species, with its vibrations, and its single points in four functionals and with spin–orbit coupling, and its ions at that structure, its Hartree–Fock orbitals and its dipole in small fields, in PySCF (9 atoms): 658 s on 4 vCPUs (AMD EPYC).", "ωB97X-D3(BJ) single points of a neutral and its cation, with the neutral's Hartree–Fock orbitals and G0W0 levels, in PySCF (9 atoms): 41 s on 4 vCPUs (AMD EPYC)."]}